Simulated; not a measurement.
{"formula": "C18H14N4", "space_group": "P-1", "property": "relaxed structure and formation energy", "method": {"name": "r²SCAN+rVV10", "program": "dft", "known_error": "On molecular and organic crystals with hydrogen in our tests, none with a Hubbard U, it put 14 formation energies 0.1 eV per atom below their measured enthalpies, and made volumes 5% too small, on average. Its competing phases and elements may have used any of our builds. Put on one zero, their energies agreed within 0.13 meV per atom in nine of ten, but about one magnetic run in fifty ended in another state."}, "notes": ["The hull is built from a list of measured and predicted phases of these elements, in the same method. Most of those were relaxed by a learned potential and then loosely by DFT, which in a few left the potential's cell as it was.", "The formation energy leaves out zero-point energy, which matters with so much hydrogen.", "The cohesive energy is relative to free atoms, and not to free molecules.", "An organic compound can lie far above the hull and still keep, since its bonds change only over high barriers.", "The groups are judged by their atoms' distances, and leave out bonds to metals.", "A label such as C1 counts that element's sites, in the structure's order.", "The formation energy is relative to graphite, H₂ molecules and N₂ molecules.", "Our list of phases has no other structure of this formula, so none was compared.", "In a crystal of molecules, the gap in r²SCAN+rVV10 was typically 35 to 45% narrower than by G₀W₀ in our tests."], "structure": {"cell": {"a": 4.636, "b": 6.848, "c": 11.512, "alpha": 78.11, "beta": 86.59, "gamma": 72.92}, "sites": [["C", "2i", 0.0246, 0.0784, 0.1923], ["C", "2i", 0.0524, 0.2762, 0.6559], ["C", "2i", 0.1035, 0.841, 0.3844], ["C", "2i", 0.131, 0.0398, 0.8466], ["C", "2i", 0.1412, 0.0192, 0.3081], ["C", "2i", 0.1686, 0.2193, 0.7712], ["C", "2i", 0.2963, 0.1431, 0.3489], ["C", "2i", 0.3268, 0.3509, 0.8101], ["C", "2i", 0.4299, 0.5417, 0.0549], ["H", "2i", 0.0602, 0.2153, 0.134], ["H", "2i", 0.0853, 0.4141, 0.5978], ["H", "2i", 0.1986, 0.7963, 0.473], ["H", "2i", 0.2289, -0.0054, 0.9349], ["H", "2i", 0.1938, 0.6311, 0.0352], ["H", "2i", 0.3654, 0.4785, 0.7416], ["H", "2i", 0.4301, 0.4115, 0.129], ["N", "2i", 0.4141, 0.3197, 0.9168], ["N", "2i", 0.4188, 0.2466, 0.3818]], "relaxed_in": "r²SCAN+rVV10", "before_relaxation": {"source": "a measured one from the Crystallography Open Database", "space_group": "P-1", "cell": {"a": 4.684, "b": 6.987, "c": 11.621, "alpha": 78.15, "beta": 87.46, "gamma": 74.08}, "sites": [["C", "2i", 0.0275, 0.0719, 0.1918], ["C", "2i", 0.0496, 0.2753, 0.6573], ["C", "2i", 0.1063, 0.8417, 0.3826], ["C", "2i", 0.1286, 0.0453, 0.8466], ["C", "2i", 0.1437, 0.0158, 0.3067], ["C", "2i", 0.1663, 0.2212, 0.7716], ["C", "2i", 0.2999, 0.1406, 0.3474], ["C", "2i", 0.3263, 0.3515, 0.8106], ["C", "2i", 0.4324, 0.5397, 0.0543], ["H", "2i", 0.0552, 0.1873, 0.1416], ["H", "2i", 0.0765, 0.3912, 0.6073], ["H", "2i", 0.1845, 0.8047, 0.4586], ["H", "2i", 0.2088, 0.0073, 0.9224], ["H", "2i", 0.2243, 0.6108, 0.0394], ["H", "2i", 0.3678, 0.4576, 0.756], ["H", "2i", 0.446, 0.4268, 0.1202], ["N", "2i", 0.4094, 0.3227, 0.9172], ["N", "2i", 0.421, 0.2438, 0.3795]]}}, "values": {"formation_energy_eV_per_atom": 0.073, "energy_above_hull_meV_per_atom": 253, "cohesive_energy_eV_per_atom": 5.22, "band_gap_eV": 3.01, "gap_is_direct": false, "least_direct_gap_eV": 3.05, "density_g_per_cm3": 1.39, "volume_Å3_per_atom": 9.5, "magnetic_order": "none", "covalent_groups_of_non_metals_per_formula_unit": {"C18H14N4": 1}, "dimensions_of_bonding": 0, "is_polar": false, "nearest_neighbours_Å": {"C–H": 1.08, "C–N": 1.16, "C–C": 1.38}, "neighbours": {"C1, C2, C3 and C4": "1 H at 1.08 Å and 2 C at 1.38 to 1.40 Å (C–C–C 119 to 121°)", "C5 and C6": "3 C at 1.40 to 1.46 Å", "C7": "1 N at 1.16 Å and 1 C at 1.42 Å (N–C–C 179°)", "C8": "1 H at 1.10 Å, 1 N at 1.27 Å and 1 C at 1.46 Å (N–C–C 122°)", "C9": "2 H at 1.10 Å (107° apart), 1 N at 1.44 Å and 1 C at 1.53 Å (N–C–C 110°)", "H1, H2, H3, H4, H5, H6 and H7": "1 C at 1.08 to 1.10 Å", "N1": "2 C at 1.27 and 1.44 Å (117° apart)", "N2": "1 C at 1.16 Å"}, "lowest_mixture_of_other_formulas": [{"formula": "C", "share_of_atoms": 0.486}, {"formula": "NH3", "space_group": "P2_13", "share_of_atoms": 0.444, "formation_energy_eV_per_atom": -0.365, "structure_is_from": "the Materials Project"}, {"formula": "CH4", "space_group": "I-43m", "share_of_atoms": 0.069, "formation_energy_eV_per_atom": -0.258, "structure_is_from": "the Materials Project"}], "energy_above_that_mixture_meV_per_atom": 253}, "measured": ["Measured at 100 K: a = 4.684 Å, b = 6.987 Å, c = 11.621 Å, α = 78.15°, β = 87.46° and γ = 74.08° (Kia et al., Acta Crystallographica E, 2009; COD 2221242). The relaxed volume is 4.5% smaller. In the measured cell, the relaxed fractional coordinates put every atom but H within 0.05 Å of its measured place, and every H within 0.21 Å. A measured place of H is often rough, above all where it was found with X-rays, which hardly see H and put it too near the atom that it is bonded to.", "Measured: volume 9.94 Å³/atom (100 K, diffraction)."], "notes_on_the_results": {"notes": ["DFT reaches this structure both by itself and after a learned potential has taken the relaxation's first steps. No distortion of lower symmetry was looked for, except any that an order of spins or orbitals brings, so the crystal may be unstable against one.", "The strongest bonds, judged by their lengths, form separate C₁₈H₁₄N₄ groups, and the shortest contact between those is H–H at 2.23 Å. Between atoms other than H it is C–C at 3.31 Å.", "No moments survive from a start with parallel spins.", "The band gap is indirect, from the zone-boundary point k = (0.5, 0, 0) to a point near k = (0.44, 0.33, −0.11). The least direct gap lies at the zone-boundary point k = (0.5, 0, 0). Here k is in the reciprocal axes of the conventional cell."]}, "run_times": {"relaxation_and_ground_state": ["The learned potential PET-MAD, first guess at the structure, which DFT may not use (36 atoms): 21 s on 4 vCPUs (AMD EPYC).", "r²SCAN+rVV10 single point, 2 runs (36 atoms, spin-polarised): 9 s (24 k-points) and 9 s (30 k-points) on 16 vCPUs (AMD EPYC).", "r²SCAN+rVV10 relaxation, 5 runs (36 atoms): from 6 s (30 k-points, 2 steps) to 19 s (24 k-points, 15 steps) on 16 vCPUs (AMD EPYC), summing to 66 s.", "r²SCAN+rVV10 single point with band energies, 3 runs (36 atoms, 30 k-points): from 7 s (bands at 15 k-points) to 15 s (bands at 132 k-points) on 16 vCPUs (AMD EPYC), summing to 30 s.", "Together these used 32 vCPU-minutes."]}}